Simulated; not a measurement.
{"material": "amorphous SiO₂/largely crystalline HfO₂ with an oxide layer of 75% Ba and 25% V", "family": "dipole layers between amorphous silica and largely crystalline hafnia", "design": {"dopant": "V", "codopant": "Ba", "share": 75}, "added_cations_1e14_per_cm2": {"Ba": 5.44, "V": 1.81}, "method": "Learned potentials made this structure. NEP89 quenched the two films, and PET-MAD relaxed them, and then, with every mass set to 25 u, melted the middle of the stack at 5000 K, held it at 3200 K for 4.5 ps, cooled it to 1400 K in 9 ps and then to 100 K, and relaxed it. r²SCAN at 500 eV (PAW, Γ point, dipole correction) then relaxed it for up to 12 steps, towards 0.12 eV/Å. Atoms tagged 0 stayed where the potentials put them, and those tagged 2 moved as one body. The undoped stacks' and crystalline oxides' values were calculated beforehand in the DFT code, with the same PAW files. A threshold shift is the vacuum step of a blank, which is the same stack with a layer of HfO₂, less this stack's.", "check_against_measurements": "This method missed its check: for six elements, differences between mean shifts were 0.32 V off, where 0.25 was allowed and predicting no change gives 0.44. That supports a large change's direction, and not its size. The other quantities are unchecked. No measured shift was compared for Ba. No measured shift was compared for V.", "limits": "There is no silicon channel, gate metal or fixed charge, and the layer was put at the interface by hand. The potentials have no explicit long-range electrostatics. PET-MAD's energies favour large dipoles more than r²SCAN's do, so it probably exaggerates differences between layers. The slab's free faces can set its gap. The melt's height is fixed by an assumed volume for each oxide, which the added thickness mostly repeats.", "note": "This is one small glass. Its step scatters from glass to glass by 0.6 to 1.2 V, depending on the layer, so only the mean of many is a prediction. A state's shares are as the DFT code divides it among the atoms, and another division would give other shares.", "zero_of_the_shifts": "The blank only adds HfO₂ to HfO₂, which should shift nothing, yet its vacuum step lies 0.26 ± 0.05 V from that of the stack with no layer, for an unknown cause. So the zero of these shifts is unsure by about that much, and those from the blank were mostly more negative than the measured ones.", "threshold_shift_of_all_cells_V": {"mean": -1.229, "standard_error": 0.091, "cells": 128, "mean_from_the_stack_with_no_layer": -0.965}, "r2SCAN": {"vacuum_step_hafnia_less_silica_eV": -0.734, "slab_gap_eV": 1.964, "highest_filled_state_shares": {"O": 0.94, "Si": 0.05, "Hf": 0.0, "V": 0.0, "Ba": 0.01}, "lowest_empty_state_shares": {"O": 0.27, "Si": 0.0, "Hf": 0.04, "V": 0.69, "Ba": 0.0}, "threshold_shift_V": -0.893, "largest_force_left_eV_per_angstrom": 0.089, "dopants": {"Ba": {"effective_coordination_number": 6.15, "oxygen_bond_angstrom": 2.759, "share_of_its_oxygens_on_Si": 0.55, "share_of_its_oxygens_on_Hf": 0.52}, "V": {"effective_coordination_number": 3.94, "oxygen_bond_angstrom": 1.724, "share_of_its_oxygens_on_Si": 0.12, "share_of_its_oxygens_on_Hf": 0.62}}, "Si_O_Si_bridges": 42, "oxygens_on_one_Si": 12, "O_O_bonds": 0}, "structure_from_the_learned_potentials": {"cell_angstrom": [10.5, 10.5, 30.0], "elements": "O O O Si O Si Si Si O O O O O O Si O Si Si O O O O O O Si O Si O O Si Si Si O Si O O O Si Si O O O O O O O O Si O O O Si O Si O O O O O O Si O Si O Si O Si O Si O Si O O O O O O O Hf O O O O O O Hf Hf Hf O Hf O Hf O O Hf O O O O O O O O O O Hf O O Hf O O O O Hf O Hf Hf O O O O Hf O Hf O O Hf O O O Hf Hf O O Hf Hf Hf Hf O Hf Hf O O Hf V O V O Ba Ba O O Ba O Ba O Ba O O O Ba O O", "tags": "1010001111111110011110001100010101011111001110111010111000000010011100001121121121221222111112221212112112221122111122222121122111112122222122211111111111111111111", "positions_angstrom": [[5.929, 7.595, 11.708], [4.009, 0.845, 5.942], [2.765, 1.375, 13.383], [4.506, 9.771, 6.056], [3.148, 3.468, 6.409], [2.521, 4.906, 7.005], [3.744, 5.037, 9.936], [8.997, 2.958, 9.387], [2.022, 9.692, 12.264], [0.981, 4.971, 10.427], [9.231, 4.808, 11.503], [8.53, 4.641, 14.336], [3.06, 6.175, 10.916], [5.525, 4.738, 16.458], [5.081, 0.918, 16.542], [4.399, 2.02, 8.302], [7.486, 9.611, 6.248], [4.062, 2.089, 9.929], [0.716, 2.872, 18.816], [3.025, 1.027, 10.636], [7.25, 0.469, 12.142], [7.993, 0.663, 6.106], [10.472, 0.589, 6.491], [8.596, 8.468, 5.834], [5.932, 0.364, 11.243], [8.476, 6.897, 12.756], [9.773, 7.464, 6.389], [3.448, 8.718, 5.345], [9.188, 4.302, 8.519], [3.117, 0.315, 12.13], [3.411, 1.947, 7.004], [7.729, 4.722, 10.911], [0.634, 7.739, 5.5], [0.109, 4.003, 11.4], [2.069, 1.305, 7.662], [9.809, 8.955, 13.258], [0.619, 6.915, 12.102], [7.699, 5.633, 13.421], [1.486, 6.48, 10.779], [7.636, 3.27, 10.196], [2.666, 6.396, 6.297], [0.243, 10.16, 8.887], [9.554, 8.438, 10.628], [5.287, 5.276, 10.244], [3.415, 3.509, 10.336], [9.349, 5.873, 6.317], [5.909, 9.918, 9.934], [9.714, 7.811, 12.174], [1.353, 7.694, 9.733], [8.902, 1.745, 8.385], [5.453, 1.845, 10.731], [9.834, 4.478, 7.03], [7.565, 6.105, 10.131], [2.556, 1.511, 15.011], [10.22, 2.687, 10.452], [1.863, 9.152, 7.185], [10.144, 7.732, 7.966], [6.03, 9.548, 5.475], [9.42, 3.087, 6.225], [0.948, 4.583, 7.179], [9.185, 1.55, 6.785], [3.348, 5.159, 8.362], [6.061, 6.735, 10.408], [7.209, 9.273, 7.811], [2.166, 7.961, 6.071], [4.711, 10.397, 12.303], [0.033, 8.552, 9.306], [6.906, 4.68, 12.319], [1.078, 0.036, 7.547], [4.611, 9.432, 7.654], [5.838, 8.989, 8.609], [5.655, 7.423, 8.997], [3.567, 2.672, 19.835], [9.945, 4.414, 16.916], [1.848, 4.314, 24.602], [4.854, 9.499, 19.866], [4.096, 10.391, 17.335], [4.287, 0.805, 24.652], [10.343, 3.774, 14.904], [5.7, 7.562, 16.379], [1.883, 2.568, 22.646], [1.97, 0.158, 15.71], [1.847, 0.814, 24.599], [7.1, 7.809, 24.603], [8.247, 2.808, 18.818], [5.725, 4.308, 23.129], [0.477, 4.311, 23.127], [8.393, 6.058, 24.227], [6.08, 4.352, 20.893], [7.251, 2.814, 20.558], [0.798, 5.923, 18.77], [7.298, 7.456, 17.614], [0.81, 4.465, 20.902], [4.29, 4.307, 24.653], [5.724, 0.807, 23.13], [9.538, 0.81, 24.655], [3.628, 6.104, 15.227], [1.885, 9.559, 22.645], [6.316, 0.445, 15.647], [9.541, 4.309, 24.652], [0.135, 9.722, 18.533], [7.196, 9.224, 18.401], [9.856, 2.562, 22.837], [5.96, 6.498, 18.922], [5.918, 7.663, 21.09], [8.391, 9.557, 24.228], [9.861, 9.562, 22.839], [4.608, 2.557, 22.839], [6.9, 9.528, 20.437], [0.659, 7.645, 20.909], [7.135, 6.06, 22.644], [9.859, 6.06, 22.833], [8.692, 7.493, 16.222], [1.716, 2.184, 20.329], [3.06, 8.114, 18.312], [10.357, 6.554, 16.73], [8.39, 2.559, 24.23], [4.61, 9.556, 22.837], [7.136, 9.554, 22.646], [7.1, 4.311, 24.6], [1.849, 7.808, 24.596], [4.406, 0.902, 19.266], [1.886, 6.056, 22.64], [4.391, 7.553, 19.59], [1.065, 8.117, 16.585], [4.61, 6.057, 22.837], [0.474, 0.813, 23.129], [9.297, 2.064, 14.866], [8.483, 0.27, 20.268], [8.61, 4.447, 20.731], [10.038, 9.536, 20.37], [9.697, 4.205, 18.929], [9.541, 7.807, 24.649], [0.502, 0.723, 21.061], [0.477, 7.808, 23.124], [5.728, 7.806, 23.13], [3.141, 6.056, 24.225], [3.14, 2.559, 24.228], [4.29, 7.806, 24.653], [7.401, 6.132, 20.512], [3.141, 9.556, 24.227], [7.133, 2.558, 22.647], [7.097, 0.808, 24.6], [2.01, 9.625, 17.594], [1.373, 6.092, 20.418], [0.526, 3.531, 12.861], [5.25, 6.088, 15.559], [0.561, 5.804, 15.089], [3.038, 4.103, 17.324], [6.844, 2.462, 13.988], [5.561, 1.803, 17.846], [4.076, 1.875, 15.613], [8.694, 0.777, 17.272], [1.668, 2.814, 15.398], [1.971, 7.97, 14.202], [8.524, 6.083, 18.646], [6.781, 8.866, 13.775], [6.409, 6.221, 14.213], [2.402, 0.516, 19.21], [3.057, 6.134, 20.23], [10.283, 0.768, 12.519], [8.425, 8.069, 20.583], [5.978, 1.072, 20.785]]}, "structure_after_r2SCAN": {"cell_angstrom": [10.5, 10.5, 30.0], "elements": "O O O Si O Si Si Si O O O O O O Si O Si Si O O O O O O Si O Si O O Si Si Si O Si O O O Si Si O O O O O O O O Si O O O Si O Si O O O O O O Si O Si O Si O Si O Si O Si O O O O O O O Hf O O O O O O Hf Hf Hf O Hf O Hf O O Hf O O O O O O O O O O Hf O O Hf O O O O Hf O Hf Hf O O O O Hf O Hf O O Hf O O O Hf Hf O O Hf Hf Hf Hf O Hf Hf O O Hf V O V O Ba Ba O O Ba O Ba O Ba O O O Ba O O", "tags": "1010001111111110011110001100010101011111001110111010111000000010011100001121121121221222111112221212112112221122111122222121122111112122222122211111111111111111111", "positions_angstrom": [[5.953, 7.539, 11.703], [4.009, 0.845, 5.942], [2.903, 1.325, 13.28], [4.506, 9.771, 6.056], [3.148, 3.468, 6.409], [2.521, 4.906, 7.005], [3.792, 5.009, 9.919], [9.052, 2.951, 9.382], [2.253, 9.572, 12.205], [1.056, 5.043, 10.265], [9.375, 4.808, 11.435], [8.823, 4.624, 14.27], [3.143, 6.173, 10.897], [5.993, 4.73, 16.471], [5.449, 0.865, 16.354], [4.399, 2.02, 8.302], [7.486, 9.611, 6.248], [4.125, 2.08, 9.926], [1.212, 2.817, 18.639], [3.138, 0.964, 10.603], [7.425, 0.491, 12.015], [7.993, 0.663, 6.106], [10.472, 0.589, 6.491], [8.596, 8.468, 5.834], [6.063, 0.399, 11.19], [8.656, 6.894, 12.7], [9.773, 7.464, 6.389], [3.448, 8.718, 5.345], [9.188, 4.302, 8.519], [3.298, 0.239, 12.082], [3.411, 1.947, 7.004], [7.85, 4.734, 10.902], [0.634, 7.739, 5.5], [0.269, 4.035, 11.269], [2.069, 1.305, 7.662], [9.926, 9.004, 13.214], [0.761, 6.937, 12.042], [7.948, 5.622, 13.41], [1.588, 6.521, 10.695], [7.728, 3.255, 10.246], [2.666, 6.396, 6.297], [0.243, 10.16, 8.887], [9.645, 8.422, 10.613], [5.342, 5.232, 10.207], [3.446, 3.488, 10.341], [9.349, 5.873, 6.317], [5.94, 9.93, 9.911], [9.875, 7.837, 12.157], [1.45, 7.739, 9.657], [8.902, 1.745, 8.385], [5.538, 1.871, 10.696], [9.834, 4.478, 7.03], [7.609, 6.098, 10.109], [2.849, 1.485, 14.912], [10.351, 2.706, 10.354], [1.863, 9.152, 7.185], [10.144, 7.732, 7.966], [6.03, 9.548, 5.475], [9.42, 3.087, 6.225], [0.948, 4.583, 7.179], [9.185, 1.55, 6.785], [3.348, 5.159, 8.362], [6.094, 6.702, 10.39], [7.209, 9.273, 7.811], [2.166, 7.961, 6.071], [4.899, 10.409, 12.291], [0.084, 8.552, 9.283], [7.079, 4.703, 12.333], [1.078, 0.036, 7.547], [4.611, 9.432, 7.654], [5.838, 8.989, 8.609], [5.655, 7.423, 8.997], [4.037, 2.588, 19.684], [10.376, 4.353, 16.741], [2.369, 4.239, 24.418], [5.368, 9.421, 19.65], [4.512, 10.306, 17.146], [4.808, 0.73, 24.468], [10.692, 3.76, 14.751], [6.034, 7.556, 16.373], [2.404, 2.492, 22.462], [2.284, 0.152, 15.646], [2.368, 0.739, 24.415], [7.621, 7.733, 24.419], [8.744, 2.715, 18.63], [6.246, 4.233, 22.945], [0.997, 4.235, 22.943], [8.914, 5.982, 24.043], [6.586, 4.273, 20.716], [7.749, 2.738, 20.377], [1.296, 5.824, 18.613], [7.762, 7.396, 17.446], [1.339, 4.372, 20.739], [4.811, 4.232, 24.469], [6.245, 0.731, 22.946], [10.058, 0.734, 24.471], [3.962, 5.959, 15.302], [2.406, 9.483, 22.461], [6.7, 0.407, 15.472], [10.061, 4.234, 24.468], [0.596, 9.62, 18.384], [7.719, 9.155, 18.231], [10.377, 2.486, 22.653], [6.486, 6.409, 18.776], [6.412, 7.593, 20.91], [8.912, 9.481, 24.044], [10.382, 9.487, 22.655], [5.129, 2.481, 22.655], [7.39, 9.462, 20.26], [1.174, 7.562, 20.729], [7.656, 5.984, 22.46], [10.38, 5.984, 22.649], [9.111, 7.448, 16.028], [2.189, 2.119, 20.169], [3.516, 8.033, 18.187], [10.765, 6.504, 16.579], [8.911, 2.484, 24.046], [5.13, 9.48, 22.653], [7.657, 9.478, 22.462], [7.62, 4.236, 24.416], [2.37, 7.732, 24.412], [4.862, 0.824, 19.095], [2.406, 5.98, 22.456], [4.898, 7.474, 19.402], [1.531, 8.013, 16.413], [5.131, 5.981, 22.652], [0.994, 0.737, 22.945], [9.664, 2.035, 14.668], [8.971, 0.203, 20.1], [9.111, 4.378, 20.532], [10.518, 9.464, 20.225], [10.177, 4.132, 18.742], [10.062, 7.732, 24.465], [0.988, 0.652, 20.884], [0.997, 7.733, 22.94], [6.249, 7.731, 22.946], [3.661, 5.981, 24.041], [3.66, 2.483, 24.044], [4.81, 7.731, 24.469], [7.915, 6.073, 20.338], [3.662, 9.48, 24.043], [7.654, 2.482, 22.463], [7.617, 0.732, 24.416], [2.447, 9.529, 17.445], [1.895, 6.005, 20.254], [0.791, 3.579, 12.695], [5.595, 6.056, 15.593], [0.883, 5.781, 14.889], [3.46, 4.0, 17.274], [7.176, 2.438, 13.872], [5.925, 1.773, 17.639], [4.417, 1.794, 15.417], [9.194, 0.678, 17.07], [2.011, 2.818, 15.289], [2.41, 7.734, 14.023], [9.058, 6.055, 18.447], [7.021, 8.874, 13.67], [6.688, 6.244, 14.214], [2.875, 0.423, 19.07], [3.577, 6.03, 20.038], [10.574, 0.755, 12.411], [8.918, 7.995, 20.424], [6.462, 1.002, 20.596]]}, "run_times": ["melt and quench of 2 cells with the learned potential PET-MAD, 64 runs (163 atoms): 2,195 to 5,053 s each on 4 vCPUs (AMD EPYC, Intel Xeon).", "r²SCAN relaxation, 128 runs (163 atoms): 127 to 901 s each on 16 vCPUs (AMD EPYC, Intel Xeon).", "HSE06 single point, 4 runs (163 atoms): 440 to 866 s each on 16 vCPUs (AMD EPYC, Intel Xeon)."]}